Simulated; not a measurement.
{"formula": "Ca2CuAu6", "space_group": "P-3m1", "property": "Mössbauer parameters", "of": {"nucleus": "197Au"}, "method": {"name": "r²SCAN", "program": "dft", "known_error": "Those of linear gold(I) were 11 to 38% too small, and those of square-planar gold(III) up to 1.9 mm/s off, most of all where the measured one is near zero."}, "notes": ["Spin–orbit coupling is left out, which can move the gradients at and beside Au. In our tests it moved some heavy elements' by next to nothing, and Bi's in Bi₂Se₃ by over half.", "The line was fitted to shifts from −1.47 to +2.45 mm/s, so one outside that range may be further off."], "structure": {"cell": {"a": 5.771, "c": 6.185}, "sites": [["Ca", "2d", "1/3", "2/3", 0.1395], ["Cu", "1a", 0, 0, 0], ["Au", "6i", 0.172, 0.828, 0.6886]], "relaxed_in": "r²SCAN", "starting_structure": "a calculated one from the Alexandria database"}, "values": {"sites": {"Au": {"isomer_shift_mm_per_s": null, "quadrupole_splitting_mm_per_s": -1.98, "Vzz_1e21_V_per_m2": -18.2, "asymmetry": 0.39, "Vzz_axis": "at 44° to its shortest bond (to Cu)"}}}, "ground_state": {"method": "r²SCAN", "program": "dft", "energy_above_hull_meV_per_atom": 30, "magnetic_order": "none"}, "notes_on_the_results": {"notes": ["The parameters are for atoms at rest. Velocities are for the γ ray of 77.3 keV. The splitting has the sign of eQVzz, for the ground level's tabulated quadrupole moment Q of +547 mb (Stone, IAEA, INDC(NDS)-0833, 2021).", "At Au the isomer shift comes out as +3.02 mm/s.", "By Löwdin's projections in the DFT code, Au's d orbitals hold 9.73 electrons, and dxy + dx²−y² − (dxz + dyz)/2 − dz² is +0.02, with z along the axis of Vzz. These counts move charge from anions to cations, so they compare only between sites with like neighbours, and to about 0.03 electron. A positive imbalance makes Vzz more positive, but uneven p orbitals, which aren't counted, often outweigh it.", "The isomer shift is against a source in Pt, from the density at the nucleus by a straight line that is fitted to the measured shifts of 12 sites. It misses those by nearly a fifth of their range, so the shift isn't given as a value."]}, "run_times": {"this_property": ["r²SCAN single point with electric field gradients (9 atoms, 2,548 k-points): 2.7 min on 4 vCPUs (Intel Xeon).", "r²SCAN single point with electric field gradients on a coarser k-mesh as a check (9 atoms, 1,152 k-points): 42 s on 4 vCPUs (Intel Xeon).", "r²SCAN single point (9 atoms, 600 k-points): 32 s on 4 vCPUs (AMD EPYC).", "Together these used 16 vCPU-minutes."]}}